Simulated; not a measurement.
{"formula": "CrHfF6", "space_group": "I4/mmm", "property": "electric field gradients and quadrupole couplings", "method": {"name": "r²SCAN+U (U = 1 eV on Cr)", "program": "dft", "known_error": "In our tests on 74 crystals, none a known magnet or with a U, 83 quadrupole couplings lay typically 10% from the measured ones, but small ones can be far off, and in four salts with nearly degenerate d orbitals Fe's Mössbauer splittings were mostly 1.6 to 3 times too large."}, "notes": ["The gradients are for atoms at rest. Vzz is the tensor's principal value of largest size. A coupling is the size of eQVzz/h, for the isotope's tabulated quadrupole moment Q (Stone, IAEA, INDC(NDS)-0833, 2021). A site's number counts its element's sites in the structure's order.", "Spin–orbit coupling is left out, which can move the gradients at and beside Hf. In our tests it moved some heavy elements' by next to nothing, and Bi's in Bi₂Se₃ by over half.", "The gradients are those of the magnetic state, whose order, uneven filling of the orbitals or slight distortion can give a site a gradient or an asymmetry that the structure's symmetry forbids. Where it makes a site's atoms differ, the largest is given. An NQR line leaves out the hyperfine field of that order, which would split it.", "The remaining notes are on the crystal's structure and ground state.", "In our tests on five chlorides and bromides, the gap in r²SCAN with a U was up to 1.5 eV too narrow. We have tested no fluoride, whose gap may be several eV too narrow.", "r²SCAN+U can choose the wrong magnetic order, or give one to a crystal that really has none.", "With a U, an order of the d orbitals can distort a crystal far more than it really does."], "caution": "The crystal's structure or ground state is in some doubt; see the notes after the results.", "structure": {"cell": {"a": 5.682, "c": 8.569}, "sites": [["Cr", "2a", 0, 0, 0], ["Hf", "2b", 0, 0, 0.5], ["F", "4e", 0, 0, 0.2693], ["F", "8h", 0.2495, 0.2495, 0]], "relaxed_in": "r²SCAN+U (U = 1 eV on Cr)", "starting_structure": "a guess, made by putting other elements into another crystal's structure, and relaxing or resizing it with learned potentials"}, "values": {"sites": {"Cr": {"Vzz_1e21_V_per_m2": -9.13, "asymmetry": 0.0, "Vzz_axis": "along c", "isotope": "53Cr", "quadrupole_coupling_size_MHz": 33.1, "highest_NQR_line_MHz": 16.6}, "Hf": {"Vzz_1e21_V_per_m2": -16.5, "asymmetry": 0.0, "isotope": "177Hf", "quadrupole_coupling_size_MHz": 1348, "highest_NQR_line_MHz": 289}, "F1": {"Vzz_1e21_V_per_m2": 4.67, "asymmetry": 0.0}, "F2": {"Vzz_1e21_V_per_m2": 8.31, "asymmetry": 0.08}}}, "ground_state": {"method": "r²SCAN+U", "program": "dft", "energy_above_hull_meV_per_atom": 34, "magnetic_order": "antiferromagnetic"}, "notes_on_the_results": {"notes": ["By Löwdin's projections, Cr's d orbitals hold 4.33 electrons, and dxy + dx²−y² − (dxz + dyz)/2 − dz² is −0.77, with z along the axis of Vzz. These counts move charge from anions to cations, so they compare only between sites with like neighbours, and to about 0.03 electron. A positive imbalance makes Vzz more positive, but uneven p orbitals, which aren't counted, often outweigh it.", "The remaining notes are on the crystal's structure and ground state.", "The crystal's relaxation began in space group Fm-3m with 8 atoms in the primitive cell, and didn't keep that symmetry.", "The lowest calculated mixture of competing phases rests on the fitted energy of Cr, with which that metal's compounds are usually off by 0.1 eV for each of its atoms, and seldom by over 0.3. Alloys and other metal-rich compounds of Cr are left out in r²SCAN+U, and one of them might lower the mixture.", "The electrons with a U may settle in several states, and this is the lowest that a search found in this cell."]}, "run_times": {"this_property": ["r²SCAN+U single point with electric field gradients (16 atoms, 216 k-points, spin-polarised): 32 s on 16 vCPUs (Intel Xeon).", "r²SCAN+U single point (16 atoms, 216 k-points, spin-polarised): 34 s on 16 vCPUs (AMD EPYC).", "Together these used 18 vCPU-minutes."]}}